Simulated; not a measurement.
{"formula": "CeO2", "space_group": "Fm-3m", "property": "a dopant's or impurity's charge states, levels and formation energy", "of": {"defect": "Cd on Ce's site"}, "series": ["Guests on Ce's site in CeO2 (Fm-3m)", "Cd on Ce's site in different crystals"], "results": {"r²SCAN": {"method": {"name": "r²SCAN supercell at one k-point, searched from several starting structures in PBEsol, corrected for its size, and set against HSE06's band edges, with the energies of the states that are stable or nearly so from a larger supercell of 117 atoms", "program": "VASP 6.6.1 for the supercells and the alignment of the band edges, and our DFT code for the host's permittivities, gap in HSE06 and competing phases, with our own scripts for the search, the relaxations and the size correction", "known_error": "As it's run here, against 16 measured levels of s and p elements on a site (12 in Si or Ge), this method was 0.09 eV off on average, or 7% of the gap (34% at worst), where guessing mid-gap is 31% off. That passed our mark. It gave no value for 2 more. The tests of the method as it's run here weren't blind: the calculation, and our rules for which values count, were refined after results on those cases had been seen, though nothing was fitted to them. Formation energies were checked only for 8 interstitial 3d metals in Si, and were 0.43 eV (16%) from measured ones on average, and mostly too low.", "formation_energies": "They are VASP's, all lowered by 0.07 eV, which is our DFT code's difference from it on single points at a charge of −2, each with its own elements. That is because VASP's PAW files here are lighter. At a charge of +3 the shifted energy still lies about 0.19 eV above our DFT code's."}, "values": {"host_band_gap_in_HSE06_eV": 3.63, "stable_charges": [2, 1, 0, -2], "further_charges_may_be_stable": true, "transition_levels": [{"charges": "+2/+1", "above_valence_band_eV": 0.54, "below_conduction_band_eV": 3.09}, {"charges": "+1/0", "above_valence_band_eV": 1.12, "below_conduction_band_eV": 2.51}, {"charges": "0/-2", "above_valence_band_eV": 1.12, "below_conduction_band_eV": 2.51}], "formation_energy_with_fermi_level_at_valence_band_top_eV": {"+2": 1.9, "+1": 2.43, "0": 3.55, "-1": 4.92, "-2": 5.79}, "formation_energy_with_fermi_level_in_mid_gap_eV": 2.16, "growth_for_these_energies": {"favours_the_defect": "most", "chemical_potentials_from_elements_at_0_K_eV": {"Cd": -1.42, "Ce": -8.97}, "in_equilibrium_with": ["O₂ gas at 1000 K and 1 bar", "solid CdO from the Materials Project"]}, "unpaired_electrons": {"+2": 2, "+1": 1, "0": 0, "-2": 0}}, "bader_charges": {"method": "Bader's partition of r²SCAN's density in our DFT code, on VASP's structures and spins, in units of e. They are usually much smaller than formal charges.", "by_the_cell's_charge": {"+3": {"guest": 1.45, "atom_that_it_replaces": 2.41, "nearest_neighbours": [{"element": "O", "count": 8, "mean_charge": -0.89, "in_the_perfect_crystal": -1.2}]}, "+2": {"guest": 1.45, "atom_that_it_replaces": 2.41, "nearest_neighbours": [{"element": "O", "count": 8, "mean_charge": -0.94, "in_the_perfect_crystal": -1.2}]}, "+1": {"guest": 1.38, "atom_that_it_replaces": 2.41, "nearest_neighbours": [{"element": "O", "count": 8, "mean_charge": -0.99, "in_the_perfect_crystal": -1.2}]}, "0": {"guest": 1.4, "atom_that_it_replaces": 2.41, "nearest_neighbours": [{"element": "O", "count": 8, "mean_charge": -1.06, "in_the_perfect_crystal": -1.2}]}, "−2": {"guest": 1.38, "atom_that_it_replaces": 2.41, "nearest_neighbours": [{"element": "O", "count": 8, "mean_charge": -1.2, "in_the_perfect_crystal": -1.2}]}}}, "second_code": {"method": "Our DFT code repeated the stable states in r²SCAN as single points on VASP's structures and spins, with its own PAW files and its own energies of the elements. It then searched each for a lower electronic state, with the spin free and the atoms held. The structures, the band edges, any change in a larger supercell and any hydrogen-like estimate are taken from the first calculation, so those aren't checked.", "levels_above_valence_band": {"(+2/+1)": {"VASP_eV": 0.54, "dft_eV": 0.57, "difference_as_percent_of_the_gap": 0.9}, "(+1/0)": {"VASP_eV": 1.12, "dft_eV": 1.19, "difference_as_percent_of_the_gap": 1.9}, "(0/−2)": {"VASP_eV": 1.12, "dft_eV": 1.14, "difference_as_percent_of_the_gap": 0.5}}, "formation_energy_from_the_elements_in_mid_gap": {"VASP_eV": 9.79, "dft_eV": 9.71, "difference_as_percent": -0.8}, "search_by_charge": {"+3": "It found no state more than 0.05 eV lower.", "+2": "It found no state more than 0.05 eV lower.", "+1": "It found no state more than 0.05 eV lower.", "0": "It found no state more than 0.05 eV lower.", "−2": "It found no state more than 0.05 eV lower."}}, "g0w0": {"method": "Our DFT code ran G₀W₀ from r²SCAN, without spin–orbit coupling, on the host's own cell, with a k-mesh of 4×4×4, and on the defect's closed shells, with the supercell's 60 sites and one k-point. A closed shell's quasiparticle gives the level with the atoms held, and our own code corrects that for the cell's size, taking its charge as a point. VASP's energy of the relaxation that follows is added where an electron leaves, and subtracted where one arrives. A level that takes several electrons at once is the mean of its steps. These levels weren't converged in the cell's size or checked against measurements, and a d or f level can depend strongly on the functional from which G₀W₀ starts.", "host's_gap_eV": 3.35, "levels": {"(+1/0)": {"r²SCAN's_level_as_percent_of_HSE06's_gap": 31, "G₀W₀'s_level_above_its_valence_band_eV": 0.8, "as_percent_of_its_gap": 24, "steps": [{"from_charge": 0, "to_charge": 1, "G₀W₀'s_level_with_the_atoms_held_eV": 0.17, "r²SCAN's_relaxation_energy_eV": 0.67, "change_in_a_larger_supercell_eV": -0.04}]}}}}, "HSE06": {"method": {"name": "HSE06 supercell at one k-point, with the atoms relaxed from where r²SCAN left them after a search in PBEsol, and also from where the other hybrid did, and corrected for its size, with r²SCAN's changes of energy in a larger supercell of 117 atoms", "program": "Our DFT code, after the semilocal runs in VASP 6.6.1, with our own scripts for the search, the relaxations and the size correction", "known_error": "As it's run here, against 18 measured levels of s and p elements on a site (13 in Si or Ge), this method was 0.08 eV off on average, or 9% of the gap (36% at worst), and mostly too high, where guessing mid-gap is 32% off. That passed our mark. The tests of the method as it's run here weren't blind: the calculation, and our rules for which values count, were refined after results on those cases had been seen, though nothing was fitted to them."}, "values": {"host_band_gap_eV": 3.63, "stable_charges": [2, 1, 0, -2], "further_charges_may_be_stable": true, "transition_levels": [{"charges": "+2/+1", "above_valence_band_eV": 0.53, "below_conduction_band_eV": 3.1}, {"charges": "+1/0", "above_valence_band_eV": 1.2, "below_conduction_band_eV": 2.42}, {"charges": "0/-2", "above_valence_band_eV": 1.45, "below_conduction_band_eV": 2.18}], "capture_of_a_carrier": {"charge_before": 1, "captures": "electron", "zero_phonon_line_eV": 2.42, "relaxation_energy_eV": 1.14, "mean_phonon_energy_meV": 90, "huang_rhys_factor": 12.7, "classical_barrier_to_nonradiative_capture_eV": 0.36, "emission_peak_if_radiative_eV": 1.28, "emission_width_at_300_K_eV": 0.78}}}, "DD-RSH-CAM": {"method": {"name": "DD-RSH-CAM supercell at one k-point, with the atoms relaxed from where r²SCAN left them after a search in PBEsol, and also from where the other hybrid did, and corrected for its size, with r²SCAN's changes of energy in a larger supercell of 117 atoms", "program": "Our DFT code, after the semilocal runs in VASP 6.6.1, with our own scripts for the search, the relaxations and the size correction", "known_error": "As it's run here, against 16 measured levels of s and p elements on a site (13 in Si or Ge), this method was 0.10 eV off on average, or 10% of the gap (42% at worst), and mostly too high, where guessing mid-gap is 31% off. That passed our mark. It gave no value for 2 more. The tests of the method as it's run here weren't blind: the calculation, and our rules for which values count, were refined after results on those cases had been seen, though nothing was fitted to them."}, "values": {"host_band_gap_eV": 5.13, "stable_charges": [2, 1, 0, -2], "further_charges_may_be_stable": true, "transition_levels": [{"charges": "+2/+1", "above_valence_band_eV": 1.03, "below_conduction_band_eV": 4.11}, {"charges": "+1/0", "above_valence_band_eV": 1.65, "below_conduction_band_eV": 3.49}, {"charges": "0/-2", "above_valence_band_eV": 1.86, "below_conduction_band_eV": 3.28}], "capture_of_a_carrier": {"charge_before": 1, "captures": "electron", "zero_phonon_line_eV": 3.49, "relaxation_energy_eV": 1.37, "mean_phonon_energy_meV": 98, "huang_rhys_factor": 14.1, "classical_barrier_to_nonradiative_capture_eV": 0.81, "emission_peak_if_radiative_eV": 2.11, "emission_width_at_300_K_eV": 0.88}}}}, "agreement": "The functionals r²SCAN, HSE06 and DD-RSH-CAM agree that this defect can turn positive (a donor level) or negative (an acceptor level), and that it is stable at a charge of +2, +1, 0 and −2. A level counts here however deep it is, and needn't dope the crystal. Further charges may be stable in each. Of the levels that can be compared, (0/−2) differs most: r²SCAN, HSE06 and DD-RSH-CAM put it 31%, 40% and 36% of the way up their gaps, and differ by 9% of the gap. These results aren't independent: the hybrids start from r²SCAN's structures and spins, or from each other's, and try no other charge, and r²SCAN takes HSE06's band edges. At a charge of +4 the two hybrids ended in different structures. Each tried the other's only where its notes say so, and no value of r²SCAN's comes from either.", "formation_energy_from_the_elements_in_mid_gap": {"about": "The guest comes from its element at 0 K, and any atom that it replaces returns to its own, so no compound limits their chemical potentials. The Fermi level is in the middle of HSE06's gap, and each method has its own lowest charge there. The elements have r²SCAN's structures and magnetic orders in each method, but for weak moments and moves worth under 0.05 eV, and any change that r²SCAN found in a larger supercell is added in each. Unless it's noted otherwise, the r²SCAN and rev-vdW-DF2 values are VASP's, shifted by our DFT code's difference from it on single points in r²SCAN. The HSE06 value comes from the same code and supercells as its levels, with no dispersion forces. The rev-vdW-DF2 value comes from single points in VASP on r²SCAN's structures and spins, at each charge within 0.5 eV of the lowest in r²SCAN. HSE06's and rev-vdW-DF2's formation energies haven't been checked against measurements. HSE06's value rests on elemental Ce, and a hybrid is poorly suited to a metal with partly filled d bands.", "r²SCAN": {"program": "VASP, shifted towards our DFT code", "charge": -2, "energy_eV": 9.71}, "HSE06": {"program": "our DFT code", "charge": -2, "energy_eV": 10.51, "by_charge_with_fermi_level_at_valence_band_top_eV": {"+2": 9.5, "+1": 10.03, "0": 11.24, "−2": 14.14}}, "rev-vdW-DF2": {"program": "VASP, shifted towards our DFT code", "charge": -2, "energy_eV": 9.29}, "agreement": {"on_the_sign": "they agree", "spread_eV": 1.22, "spread_as_percent_of_the_mean_size": 12}}, "explaining_quantities": {"about": "These are for the first supercell, and the charges that came out stable, except those whose energy is only an estimate. Each functional relaxes from the last one's structure, and stops once it's predicted to gain under 8 meV more (16 in r²SCAN, after its first step), so distances may be a few hundredths of an Å off its own minimum, or still the last one's. One k-point can split bonds that should be equal, by as much as 6% for a soft centre in a narrow gap, and so a splitting of that size doesn't show a real distortion. A guest's move off its site may be false too. Orbitals are Kohn–Sham ones at the supercell's one k-point, which misses the band edges, and count from that functional's own valence-band top with no correction for the cell's charge, so they aren't transition levels. The nearest atoms needn't all be bonded.", "host_band_edges_on_r²SCAN's_structure_with_the_mean_potentials_aligned": {"r²SCAN": {"valence_band_top_eV": 0.0, "conduction_band_bottom_eV": 2.16}, "HSE06": {"valence_band_top_eV": -0.56, "conduction_band_bottom_eV": 3.07}}, "host_static_permittivity_in_r²SCAN_principal_values": [28.2, 28.2, 28.2], "r²SCAN": {"moments_and_shares": "within VASP's atomic spheres", "nearest_atoms_of_the_replaced_atom_Å": {"O": [2.35, 2.35, 2.35, 2.35, 2.35, 2.35, 2.35, 2.35]}, "by_charge": {"+3": {"is_settled": false, "nearest_atoms_Å": {"O": [2.17, 2.18, 2.34, 2.35, 2.36, 2.39, 2.4, 2.42]}, "guest_off_its_site_Å": 0.44, "largest_move_of_a_host_atom_Å": 0.75, "the_cell's_moment_μB": 1, "moment_on_the_guest_μB": 0.05, "highest_filled_orbital": {"eV": -0.02, "percent_on_the_guest": 2}, "lowest_empty_orbital": {"eV": 0.32, "percent_on_the_guest": 10}}, "+2": {"nearest_atoms_Å": {"O": [2.15, 2.17, 2.33, 2.37, 2.42, 2.43, 2.43, 2.45]}, "guest_off_its_site_Å": 0.42, "largest_move_of_a_host_atom_Å": 0.73, "the_cell's_moment_μB": 2, "moment_on_the_guest_μB": 0.06, "highest_filled_orbital": {"eV": 0.02, "percent_on_the_guest": 2}, "lowest_empty_orbital": {"eV": 0.38, "percent_on_the_guest": 10}}, "+1": {"nearest_atoms_Å": {"O": [2.21, 2.23, 2.23, 2.42, 2.43, 2.44, 2.47, 2.63]}, "guest_off_its_site_Å": 0.46, "largest_move_of_a_host_atom_Å": 1.03, "the_cell's_moment_μB": 1, "moment_on_the_guest_μB": 0.0, "highest_filled_orbital": {"eV": 0.03, "percent_on_the_guest": 7}, "lowest_empty_orbital": {"eV": 0.83, "percent_on_the_guest": 0}}, "0": {"nearest_atoms_Å": {"O": [2.25, 2.25, 2.28, 2.38, 2.46, 2.46, 2.47, 2.47]}, "guest_off_its_site_Å": 0.32, "largest_move_of_a_host_atom_Å": 0.7, "the_cell's_moment_μB": 0, "highest_filled_orbital": {"eV": 0.31, "percent_on_the_guest": 0}, "lowest_empty_orbital": {"eV": 2.22, "percent_on_the_guest": 0}}, "-2": {"no_atom_moved_in_this_functional": true, "nearest_atoms_Å": {"O": [2.44, 2.45, 2.45, 2.45, 2.45, 2.45, 2.45, 2.45]}, "guest_off_its_site_Å": 0.0, "largest_move_of_a_host_atom_Å": 0.1, "the_cell's_moment_μB": 0, "highest_filled_orbital": {"eV": 0.04, "percent_on_the_guest": 3}, "lowest_empty_orbital": {"eV": 2.25, "percent_on_the_guest": 0}}}}, "HSE06": {"moments_and_shares": "Hirshfeld's and Voronoi's, in our DFT code", "nearest_atoms_of_the_replaced_atom_Å": {"O": [2.35, 2.35, 2.35, 2.35, 2.35, 2.35, 2.35, 2.35]}, "by_charge": {"+4": {"is_settled": false, "nearest_atoms_Å": {"O": [1.98, 1.99, 1.99, 2.0, 2.43, 2.69, 2.85], "Ce": [3.31]}, "guest_off_its_site_Å": 0.99, "largest_move_of_a_host_atom_Å": 1.13, "the_cell's_moment_μB": 0, "highest_filled_orbital": {"eV": 0.56, "percent_on_the_guest": 1}, "lowest_empty_orbital": {"eV": 1.29, "percent_on_the_guest": 18}}, "+3": {"is_settled": false, "nearest_atoms_Å": {"O": [2.23, 2.25, 2.28, 2.34, 2.36, 2.42, 2.48, 2.66]}, "guest_off_its_site_Å": 0.48, "largest_move_of_a_host_atom_Å": 1.05, "the_cell's_moment_μB": 1, "moment_on_the_guest_μB": 0.01, "highest_filled_orbital": {"eV": 0.02, "percent_on_the_guest": 4}, "lowest_empty_orbital": {"eV": 1.95, "percent_on_the_guest": 2}}, "+2": {"nearest_atoms_Å": {"O": [2.2, 2.23, 2.24, 2.37, 2.38, 2.42, 2.64, 2.73]}, "guest_off_its_site_Å": 0.45, "largest_move_of_a_host_atom_Å": 1.14, "the_cell's_moment_μB": 2, "moment_on_the_guest_μB": 0.02, "highest_filled_orbital": {"eV": 0.04, "percent_on_the_guest": 3}, "lowest_empty_orbital": {"eV": 2.06, "percent_on_the_guest": 3}}, "+1": {"nearest_atoms_Å": {"O": [2.2, 2.21, 2.23, 2.46, 2.46, 2.48, 2.53, 2.69]}, "guest_off_its_site_Å": 0.48, "largest_move_of_a_host_atom_Å": 1.12, "the_cell's_moment_μB": 1, "moment_on_the_guest_μB": 0.0, "highest_filled_orbital": {"eV": 0.01, "percent_on_the_guest": 5}, "lowest_empty_orbital": {"eV": 2.35, "percent_on_the_guest": 0}}, "0": {"nearest_atoms_Å": {"O": [2.16, 2.23, 2.24, 2.48, 2.49, 2.49, 2.5, 2.78]}, "guest_off_its_site_Å": 0.38, "largest_move_of_a_host_atom_Å": 1.3, "the_cell's_moment_μB": 0, "highest_filled_orbital": {"eV": 0.31, "percent_on_the_guest": 1}, "lowest_empty_orbital": {"eV": 3.76, "percent_on_the_guest": 0}}, "-2": {"nearest_atoms_Å": {"O": [2.46, 2.46, 2.46, 2.46, 2.46, 2.46, 2.46, 2.46]}, "guest_off_its_site_Å": 0.0, "largest_move_of_a_host_atom_Å": 0.11, "the_cell's_moment_μB": 0, "highest_filled_orbital": {"eV": 0.0, "percent_on_the_guest": 2}, "lowest_empty_orbital": {"eV": 3.72, "percent_on_the_guest": 0}}}}, "DD-RSH-CAM": {"moments_and_shares": "Hirshfeld's and Voronoi's, in our DFT code", "nearest_atoms_of_the_replaced_atom_Å": {"O": [2.35, 2.35, 2.35, 2.35, 2.35, 2.35, 2.35, 2.35]}, "by_charge": {"+4": {"is_settled": false, "nearest_atoms_Å": {"O": [2.21, 2.23, 2.26, 2.32, 2.33, 2.38, 2.64, 2.65]}, "guest_off_its_site_Å": 0.53, "largest_move_of_a_host_atom_Å": 1.27, "the_cell's_moment_μB": 0, "highest_filled_orbital": {"eV": 0.39, "percent_on_the_guest": 1}, "lowest_empty_orbital": {"eV": 3.02, "percent_on_the_guest": 2}}, "+2": {"nearest_atoms_Å": {"O": [2.2, 2.22, 2.25, 2.38, 2.39, 2.42, 2.64, 2.74]}, "guest_off_its_site_Å": 0.44, "largest_move_of_a_host_atom_Å": 1.17, "the_cell's_moment_μB": 2, "moment_on_the_guest_μB": 0.02, "highest_filled_orbital": {"eV": 0.06, "percent_on_the_guest": 3}, "lowest_empty_orbital": {"eV": 3.0, "percent_on_the_guest": 3}}, "+1": {"nearest_atoms_Å": {"O": [2.2, 2.2, 2.22, 2.47, 2.47, 2.49, 2.54, 2.71]}, "guest_off_its_site_Å": 0.47, "largest_move_of_a_host_atom_Å": 1.17, "the_cell's_moment_μB": 1, "moment_on_the_guest_μB": 0.0, "highest_filled_orbital": {"eV": 0.04, "percent_on_the_guest": 5}, "lowest_empty_orbital": {"eV": 3.28, "percent_on_the_guest": 0}}, "0": {"nearest_atoms_Å": {"O": [2.16, 2.24, 2.25, 2.49, 2.49, 2.5, 2.51, 2.78]}, "guest_off_its_site_Å": 0.35, "largest_move_of_a_host_atom_Å": 1.33, "the_cell's_moment_μB": 0, "highest_filled_orbital": {"eV": 0.26, "percent_on_the_guest": 0}, "lowest_empty_orbital": {"eV": 5.23, "percent_on_the_guest": 0}}, "-2": {"nearest_atoms_Å": {"O": [2.46, 2.47, 2.46, 2.47, 2.47, 2.47, 2.47, 2.47]}, "guest_off_its_site_Å": 0.0, "largest_move_of_a_host_atom_Å": 0.11, "the_cell's_moment_μB": 0, "highest_filled_orbital": {"eV": 0.01, "percent_on_the_guest": 2}, "lowest_empty_orbital": {"eV": 5.19, "percent_on_the_guest": 0}}}}}, "structure": {"host": {"relaxed_in": "r²SCAN", "relaxed_by": "our DFT code", "cell": {"a": 5.438}, "sites": [["Ce", "4a", 0, 0, 0], ["O", "8c", 0.25, 0.25, 0.25]], "starting_structure": "a measured one from the Crystallography Open Database"}, "defect_in_r²SCAN": {"supercell_vectors_Å": [[-2.719, 5.438, 8.156], [8.156, 5.438, 2.719], [-8.156, 5.438, -2.719]], "the_16_nearest_atoms_from_the_guest_by_charge_Å": {"+3, not settled": [["O", -1.11, -1.22, -1.41], ["O", -1.11, -1.24, 1.41], ["O", 1.66, 1.54, 0.62], ["O", -0.95, 1.62, -1.41], ["O", -0.98, 1.62, 1.42], ["O", 1.69, -1.08, -1.3], ["O", 1.68, 1.56, -0.71], ["O", 1.7, -1.09, 1.33], ["Ce", -2.4, -2.54, 0.04], ["Ce", -2.31, 0.34, -2.76], ["Ce", -2.38, 0.27, 2.72], ["Ce", 0.35, -2.51, -2.7], ["Ce", -2.32, 2.94, 0.0], ["Ce", 0.36, -2.52, 2.75], ["Ce", 3.08, -2.49, -0.01], ["O", -3.67, -1.03, -1.36]], "+2": [["O", -1.15, -1.15, -1.4], ["O", -1.16, -1.17, 1.4], ["O", 1.59, 1.58, 0.63], ["O", 1.6, 1.59, -0.73], ["O", -1.05, 1.67, 1.4], ["O", 1.66, -1.06, -1.42], ["O", -1.03, 1.68, -1.43], ["O", 1.67, -1.08, 1.43], ["Ce", -2.48, -2.49, 0.03], ["Ce", 0.31, -2.43, -2.71], ["Ce", -2.45, 0.34, 2.71], ["Ce", -2.39, 0.41, -2.75], ["Ce", 0.33, -2.44, 2.75], ["Ce", 2.97, -2.39, -0.01], ["Ce", -2.38, 2.98, -0.02], ["O", -3.73, -0.98, -1.36]], "+1": [["O", -1.18, -1.15, -1.48], ["O", 1.53, 1.58, 0.32], ["O", -1.21, -1.18, 1.46], ["O", -1.01, 1.7, 1.4], ["O", 1.69, -1.01, 1.42], ["O", 1.69, -1.01, -1.43], ["O", -1.03, 1.73, -1.44], ["O", 1.7, 1.74, -1.01], ["Ce", -2.45, -2.42, 0.01], ["Ce", 0.28, -2.36, -2.71], ["Ce", 0.3, -2.38, 2.73], ["Ce", -2.42, 0.35, 2.7], ["Ce", -2.36, 0.41, -2.75], ["Ce", 2.99, -2.34, -0.03], ["Ce", -2.37, 3.02, -0.04], ["O", -3.76, -0.92, -1.36]], "0": [["O", -1.22, -1.21, -1.45], ["O", -1.23, -1.23, 1.44], ["O", 1.54, 1.54, 0.65], ["O", 1.57, 1.58, -0.86], ["O", -1.18, 1.62, 1.42], ["O", 1.63, -1.17, -1.43], ["O", 1.62, -1.19, 1.44], ["O", -1.18, 1.64, -1.43], ["Ce", -2.5, -2.5, 0.02], ["Ce", 0.21, -2.47, -2.7], ["Ce", -2.46, 0.28, -2.73], ["Ce", -2.49, 0.24, 2.71], ["Ce", 0.22, -2.48, 2.75], ["Ce", 2.91, -2.46, -0.01], ["Ce", -2.48, 2.91, -0.02], ["Ce", 2.96, 0.17, -2.69]], "-2": [["O", 1.41, 1.41, 1.41], ["O", -1.41, 1.41, -1.41], ["O", -1.42, -1.41, 1.41], ["O", 1.41, -1.41, -1.42], ["O", 1.41, -1.42, 1.41], ["O", -1.42, 1.41, 1.41], ["O", 1.41, 1.41, -1.42], ["O", -1.42, -1.42, -1.42], ["Ce", -0.01, 2.7, 2.7], ["Ce", -2.71, 2.7, -0.01], ["Ce", 2.7, 2.7, 0.0], ["Ce", 2.71, -0.01, 2.7], ["Ce", 0.0, 2.69, -2.71], ["Ce", 2.7, -2.7, 0.0], ["Ce", -0.01, -2.7, 2.7], ["Ce", -2.7, -2.7, -0.01]]}}}, "notes": {"on all the methods": ["Charges from +4 to −2 were calculated, in a supercell of 60 atoms whose images lie 10.2 Å apart. There, at one mean-value k-point, away from Γ, VASP relaxed 84 defect structures with PBEsol, and then, with r²SCAN, the best at each charge that the defect held. A relaxation stops, often at its first step in the second functional, once it is predicted to gain under 4 meV more in the first or 8 meV in the second (16 after its first step), and that gain is counted. One that runs out of steps may have up to 50 meV left. The size correction (after Kumagai and Oba) uses a static permittivity of 28. Of the structures in PBEsol, 56 began from random distortions, at charges of +3, +2, +1, 0, −1 and −2. Where PBEsol left other forms near the best there, the lowest few were relaxed in r²SCAN too. Last, two in PBEsol began from the best structure of a nearby charge. That stage found no clearly lower state that is counted. Since the first supercell's size can decide between close structures, one more of them, at a charge of +1, was relaxed in r²SCAN in a larger one too. No clearly lower state came of that. Afterwards the best structure was relaxed again in r²SCAN with another net moment: 2 μB at +2. Such starting structures were picked by the spins that a hybrid or a second code had found in a first pass, by close d orbitals, or by the next charge's new spin. That gave a lower state, in the first supercell by 0.29 eV at +2 (from 0 to 2 μB).", "Much of the conduction-band bottom lies on Ce, whose 4f levels r²SCAN misplaces, so the defect's levels are less sure than usual.", "Only the nearest neighbours are listed, so longer bonds may be left out.", "Every value leaves out spin–orbit coupling, which in r²SCAN narrows the host's gap by 0.07 eV (3%).", "The host was relaxed with its symmetry kept. On a coarser k-mesh that both codes took, VASP's gap with the supercell's PAW files differs from our DFT code's in HSE06 by −0.149 eV (−4.1%), and in DD-RSH-CAM by −0.248 eV (−4.8%). The conduction-band bottom is set by our DFT code's gap, so depths below it from VASP's cells would change by as much against VASP's own.", "DD-RSH-CAM's share of exact exchange comes from the electronic permittivity in r²SCAN, and wasn't made self-consistent. Fitted to the screening in the random-phase approximation on r²SCAN's bands, its inverse range is 1.46 Å⁻¹.", "The search can still miss a lower structure. In 91 settled defects of a random sample, twelve further random starting structures at each charge that they held lowered the least energy at some Fermi level by over 0.1 eV in 11, in r²SCAN's first supercell. The median of those falls was 0.4 eV (17% of the gap), and the largest 1.9 eV. Counting unstable charges too, 27 of 424 states fell by over 0.1 eV. This record's values include no such further random structures.", "To scale any error here, 0.1 eV is 2.8% of this crystal's gap in HSE06. The tests and other runs of ours that the methods' notes cite mostly used earlier builds of the programs."], "on r²SCAN": ["Aligned by the mean electrostatic potential, HSE06's valence-band top lies 0.56 eV below r²SCAN's, and its conduction-band bottom 0.91 eV above r²SCAN's, whose gap is 2.16 eV with the supercell's settings. Unless it is said below, a deep level stays put while those edges move, so its depth changes by that edge's shift.", "With r²SCAN, VASP also relaxed the states that are stable or nearly so in a larger supercell, of 117 atoms whose images lie 12.8 Å apart, and corrected them likewise. That changed their energies by +0.22 eV at +3, +0.12 eV at +2, +0.04 eV at +1, 0.00 eV at 0, +0.02 eV at −1 and +0.07 eV at −2. The results include those changes, while the structures and the relaxation that follows a capture are the first cell's. Any other charge takes the change of the nearest one that was repeated. Counting from the valence-band top, the first cell alone gave (+3/+2) at 0.47 eV; (+2/+1) at 0.61 eV; (+1/−2) at 1.11 eV. Not all of that is settled.", "The level (0/−2) takes more than one electron at once (negative U), and there the charge −1 lies 0.25 eV higher.", "At a charge of −2, it has 8 O at 2.45 Å, where Ce had 8 O at 2.35 Å. At a charge of 0, it has 8 O at 2.25 to 2.47 Å, where Ce had 8 O at 2.35 Å, and lies 0.3 Å off the site, and one O atom has moved 0.7 Å off its site, and two O have formed a bond of 1.51 Å. At a charge of +1, with one unpaired electron and 73% of the atoms' spin on two O, it has 8 O at 2.21 to 2.63 Å, where Ce had 8 O at 2.35 Å, and lies 0.5 Å off the site, and one O atom has moved 1.0 Å off its site, and two O have formed a bond of 1.34 Å. At a charge of +2, with two unpaired electrons and 66% of the atoms' spin on four O, it has 8 O at 2.15 to 2.45 Å, where Ce had 8 O at 2.35 Å, and lies 0.4 Å off the site, and 2 O atoms have moved 0.6 to 0.7 Å off their sites, and two O have formed a bond of 1.36 Å. At a charge of +3, with one unpaired electron and 77% of the atoms' spin on six O, it has 8 O at 2.17 to 2.42 Å, where Ce had 8 O at 2.35 Å, and lies 0.4 Å off the site, and 2 O atoms have moved 0.6 to 0.7 Å off their sites, and two O have formed a bond of 1.33 Å.", "At a charge of 0 the defect can capture an electron from the conduction-band bottom, which frees 2.26 eV. Its luminescence isn't settled, since with the atoms held the charge of −1 didn't stay on the defect, so these numbers are only for information. The atoms then move, by 6.2 amu^½ Å in mass-weighted distance, and give 1.57 eV to phonons, so the emission peaks at 0.69 eV. Of that relaxation, 0.04 eV is the correction for the cell's size, mostly for the ions' polarisation beyond it. The motion and its forces are only those within the cell. By the forces that set off that motion, the phonons' mean energy is 5 meV, and so the Huang–Rhys factor is 303. That makes the band 0.21 eV wide at half its height in the cold, and 0.67 eV at 300 K. The two states' parabolas cross 0.08 eV up, which is the classical barrier to capture without light. Any error in HSE06's gap passes into these energies. This capture is at the level (0/−1), 1.37 eV above the valence-band top and 2.26 eV below the conduction-band bottom. That isn't among the levels above, since the state at a charge of −1 misses being stable by 0.25 eV where it comes nearest. In that state, with one unpaired electron and 54% of the atoms' spin on four O, it has 8 O at 2.36 to 2.46 Å, where Ce had 8 O at 2.35 Å.", "At a charge of +3 the last hole lies on the host, is repelled by the defect, and is bound by less than the valence-band top moves from r²SCAN to HSE06, so that charge isn't counted. Whether a charge more positive than +2 is stable isn't known, since that turns on an energy that this method can't give.", "These numbers aren't settled, and are only for information. With the Fermi level at the valence-band top, the formation energy came out at 2.73 eV at a charge of +4 and 1.53 eV at +3. Counted from the valence-band top, the runs put the level (+3/+2) at 0.37 eV.", "O₂ is taken as no richer than at 1000 K and 1 bar, and all else is at 0 K. With the Fermi level less than 0.74 eV below the conduction-band bottom its energy is below zero, so it would form until it had pushed the Fermi level back.", "The level (+2/+1) lies inside r²SCAN's own valence band, and would leave the gap if it moved with that edge to HSE06's. HSE06 often makes so wide a gap too narrow, by a few tenths of an eV or, in the widest, by over 2 eV, so levels may lie further from one edge or both than is given, and one just inside the true gap may be missed. The edges' error also passes into the formation energies of charged states, and of those with a shallow or localised carrier.", "The chemical potentials rest on energies at 0 K in r²SCAN, by our DFT code, of the elements, the host and any competing phases, each relaxed within its symmetry and searched for lower magnetic states in small cells. Those phases were picked from lists of known and predicted crystals by earlier calculations and learned potentials' estimates, so one may have been missed. Unmeasured cells that seem to be only the host with a little of the guest weren't counted.", "Between the charges +3 and +2 this Cd's Bader charge changes by only 0.01 e, so the carriers that make that difference probably lie mostly on the host's atoms.", "Between the charges +2 and +1 this Cd's Bader charge changes by only 0.07 e, so the carriers that make that difference probably lie mostly on the host's atoms.", "Between the charges +1 and 0 this Cd's Bader charge changes by only 0.02 e, so the carriers that make that difference probably lie mostly on the host's atoms.", "Between the charges 0 and −2 this Cd's Bader charge changes by only 0.02 e, so the carriers that make that difference probably lie mostly on the host's atoms.", "This Cd has no valence electron left to give once the defect's charge is −2, so at 0 the further holes are on the host's atoms."], "on HSE06": ["Our DFT code then relaxed the perfect cell and eleven of the defect's structures in HSE06, on the same lattice. The perfect cell's atoms hardly moved. The valence-band top is the perfect cell's highest level, moved by HSE06's step from its k-point to the true top, and the gap of 3.6 eV is HSE06's by our DFT code.", "A charge of +4 isn't counted, since its last carriers may belong to the host, and stay near the defect only in so small a cell. But it may be a real state of the defect.", "A charge of +3 isn't counted, since in r²SCAN the last carrier at +3 lies on the host, and is repelled by the defect.", "At each structure's end our DFT code searched for a lower electronic state, with the net spin free. The atoms were held in that search, so it can miss a state that is lower only once they have moved. For the states that count it found none more than 0.03 eV lower.", "At a charge of +4 the defect was also relaxed from the structure and spin that it has in DD-RSH-CAM, which gave no clearly lower state that it holds tightly. At a charge of +2 the defect was also relaxed from the structure and spin that it has in DD-RSH-CAM, which gave no clearly lower state that it holds tightly.", "With r²SCAN, VASP also relaxed the states that are stable or nearly so in a larger supercell, of 117 atoms whose images lie 12.8 Å apart, and corrected them likewise. That changed their energies by +0.22 eV at +3, +0.12 eV at +2, +0.04 eV at +1, 0.00 eV at 0, +0.02 eV at −1 and +0.07 eV at −2. HSE06 wasn't run in that cell, and its energies at those charges are given the same changes. Any other charge takes the change of the nearest one that was repeated.", "As the Fermi level rises through the gap, the defect's charge seems to go from +4 to +3, then +2, then +1, then 0, then −2. (+4/+3) isn't settled, and came out 0.32 eV above the valence-band top and 3.31 eV below the conduction-band bottom. (+3/+2) isn't settled, and came out 0.44 eV above the valence-band top and 3.19 eV below the conduction-band bottom. (+2/+1) lies 0.53 eV above the valence-band top and 3.10 eV below the conduction-band bottom. (+1/0) lies 1.20 eV above the valence-band top and 2.42 eV below the conduction-band bottom. (0/−2) lies 1.45 eV above the valence-band top and 2.18 eV below the conduction-band bottom. It takes more than one electron at once (negative U), and there the charge −1 lies 0.65 eV higher.", "Counting from the valence-band top, the study from r²SCAN's energies, in the same gap, has (+3/+2) at 0.37 eV; (+2/+1) at 0.53 eV; (+1/0) at 1.12 eV; (0/−2) at 1.12 eV. Not all of that study's levels are settled.", "At a charge of −2, it has 8 O at 2.46 Å, where Ce had 8 O at 2.35 Å. At a charge of 0, it has 7 O at 2.16 to 2.50 Å, where Ce had 8 O at 2.35 Å (of which 1 O is now 2.78 Å away), and lies 0.4 Å off the site, and one O atom has moved 1.3 Å off its site, and two O have formed a bond of 1.43 Å. At a charge of +1, with one unpaired electron and 88% of the atoms' spin on two O, it has 7 O at 2.20 to 2.53 Å, where Ce had 8 O at 2.35 Å (of which 1 O is now 2.69 Å away), and lies 0.5 Å off the site, and one O atom has moved 1.1 Å off its site, and two O have formed a bond of 1.31 Å. At a charge of +2, with two unpaired electrons and 75% of the atoms' spin on three O, it has 7 O at 2.20 to 2.64 Å, where Ce had 8 O at 2.35 Å (of which 1 O is now 2.73 Å away), and lies 0.5 Å off the site, and one O atom has moved 1.1 Å off its site, and two O have formed a bond of 1.30 Å. At a charge of +3, with one unpaired electron and 87% of the atoms' spin on five O, it has 8 O at 2.23 to 2.66 Å, where Ce had 8 O at 2.35 Å, and lies 0.5 Å off the site, and one O atom has moved 1.1 Å off its site, and two O have formed a bond of 1.31 Å.", "The defect's own relaxation in HSE06 gained 2.03 eV at +4, 0.33 eV at +3, 0.27 eV at +2, 0.13 eV at +1, 0.25 eV at 0, 0.10 eV at −1 and 0.01 eV at −2.", "At a charge of +1 the defect can capture an electron from the conduction-band bottom, which frees 2.42 eV. The atoms then move, by 2.8 amu^½ Å in mass-weighted distance, and give 1.14 eV to phonons, so the emission peaks at 1.28 eV. Of that relaxation, 0.22 eV is the correction for the cell's size, mostly for the ions' polarisation beyond it. The motion and its forces are only those within the cell. By the forces that set off that motion, the phonons' mean energy is 90 meV, and so the Huang–Rhys factor is 13. That makes the band 0.76 eV wide at half its height in the cold, and 0.78 eV at 300 K. The two states' parabolas cross 0.36 eV up, which is the classical barrier to capture without light. Any error in HSE06's gap passes into these energies. Stiff modes rule the phonons' mean energy, so the Huang–Rhys factor is a lower bound. This hybrid's light, as it's calculated here, wasn't checked against measurement.", "HSE06 often makes so wide a gap too narrow, by a few tenths of an eV or, in the widest, by over 2 eV, so levels may lie further from one edge or both than is given, and one just inside the true gap may be missed.", "The search can miss holes that are trapped on separate anions, and the hybrid was given a further start for them only where its notes say so, on one choice of atoms. So a state with several holes may lie lower than any here, by some tenths of an eV or more, which would move or add levels on the valence band's side.", "This Cd has no valence electron left to give once the defect's charge is −2, so at 0 the further holes are on the host's atoms."], "on DD-RSH-CAM": ["Our DFT code then relaxed the perfect cell and eleven of the defect's structures in DD-RSH-CAM, on the same lattice. The perfect cell's atoms hardly moved. The valence-band top is the perfect cell's highest level, moved by DD-RSH-CAM's step from its k-point to the true top, and the gap of 5.1 eV is DD-RSH-CAM's by our DFT code. DD-RSH-CAM's share of exact exchange falls from 100% at short range to 15% at long range, which is the inverse of the crystal's electronic permittivity, and is half way between at 0.3 Å. Where a band edge is made of f levels, DD-RSH-CAM's gap can be far too wide. In our tests of CeO₂ and ThO₂, whose f shells are empty, it is 5.0 and 7.3 eV, where HSE06 gives 3.6 and 6.1.", "A charge of +4 isn't counted, since its last carriers may belong to the host, and stay near the defect only in so small a cell. But it may be a real state of the defect.", "At each structure's end our DFT code searched for a lower electronic state, with the net spin free. The atoms were held in that search, so it can miss a state that is lower only once they have moved. At a charge of +4 the state that counts is that search's, with opposed moments and no net spin, and lies 1.04 eV below the state with no net spin from which the search began, which is part of its gain on relaxing.", "At a charge of +4 the defect was also relaxed from the structure and spin that it has in HSE06, which gave the state that counts, whose gain on relaxing is from there. At a charge of +2 the defect was also relaxed from the structure and spin that it has in HSE06, which gave the state that counts, whose gain on relaxing is from there.", "With r²SCAN, VASP also relaxed the states that are stable or nearly so in a larger supercell, of 117 atoms whose images lie 12.8 Å apart, and corrected them likewise. That changed their energies by +0.22 eV at +3, +0.12 eV at +2, +0.04 eV at +1, 0.00 eV at 0, +0.02 eV at −1 and +0.07 eV at −2. DD-RSH-CAM wasn't run in that cell, and its energies at those charges are given the same changes. Any other charge takes the change of the nearest one that was repeated.", "As the Fermi level rises through the gap, the defect's charge seems to go from +4 to +2, then +1, then 0, then −2. (+4/+2) isn't settled, and came out 1.02 eV above the valence-band top and 4.11 eV below the conduction-band bottom. It takes more than one electron at once, but there the charge +3 lies 0.08 eV higher, so near that a negative U isn't shown. (+2/+1) lies 1.03 eV above the valence-band top and 4.11 eV below the conduction-band bottom. (+1/0) lies 1.65 eV above the valence-band top and 3.49 eV below the conduction-band bottom. (0/−2) lies 1.86 eV above the valence-band top and 3.28 eV below the conduction-band bottom. It takes more than one electron at once (negative U), and there the charge −1 lies 0.50 eV higher.", "Counting from the valence-band top, the study from r²SCAN's energies, in HSE06's gap of 3.6 eV, has (+3/+2) at 0.37 eV; (+2/+1) at 0.53 eV; (+1/0) at 1.12 eV; (0/−2) at 1.12 eV. That puts (+3/+2) 3.26 eV, (+2/+1) 3.09 eV, (+1/0) 2.51 eV and (0/−2) 2.51 eV below HSE06's conduction-band bottom. Not all of that study's levels are settled.", "At a charge of −2, it has 8 O at 2.47 Å, where Ce had 8 O at 2.35 Å. At a charge of 0, it has 7 O at 2.16 to 2.51 Å, where Ce had 8 O at 2.35 Å (of which 1 O is now 2.78 Å away), and lies 0.3 Å off the site, and one O atom has moved 1.3 Å off its site, and two O have formed a bond of 1.43 Å. At a charge of +1, with one unpaired electron and 91% of the atoms' spin on two O, it has 7 O at 2.20 to 2.54 Å, where Ce had 8 O at 2.35 Å (of which 1 O is now 2.71 Å away), and lies 0.5 Å off the site, and one O atom has moved 1.2 Å off its site, and two O have formed a bond of 1.29 Å. At a charge of +2, with two unpaired electrons and 80% of the atoms' spin on three O, it has 7 O at 2.20 to 2.64 Å, where Ce had 8 O at 2.35 Å (of which 1 O is now 2.74 Å away), and lies 0.4 Å off the site, and one O atom has moved 1.2 Å off its site, and two O have formed a bond of 1.29 Å. At a charge of +4, it has 8 O at 2.21 to 2.65 Å, where Ce had 8 O at 2.35 Å, and lies 0.5 Å off the site, and 2 O atoms have moved 1.1 to 1.3 Å off their sites, and two O have formed a bond of 1.40 Å.", "The defect's own relaxation in DD-RSH-CAM gained 1.08 eV at +4, 0.58 eV at +3, 0.04 eV at +2, 0.24 eV at +1, 0.36 eV at 0, 0.21 eV at −1 and 0.03 eV at −2.", "At a charge of +1 the defect can capture an electron from the conduction-band bottom, which frees 3.49 eV. The atoms then move, by 3.0 amu^½ Å in mass-weighted distance, and give 1.37 eV to phonons, so the emission peaks at 2.11 eV. Of that relaxation, 0.25 eV is the correction for the cell's size, mostly for the ions' polarisation beyond it. The motion and its forces are only those within the cell. By the forces that set off that motion, the phonons' mean energy is 98 meV, and so the Huang–Rhys factor is 14. That makes the band 0.86 eV wide at half its height in the cold, and 0.88 eV at 300 K. The two states' parabolas cross 0.81 eV up, which is the classical barrier to capture without light. Any error in DD-RSH-CAM's gap passes into these energies. Stiff modes rule the phonons' mean energy, so the Huang–Rhys factor is a lower bound. This hybrid's light, as it's calculated here, wasn't checked against measurement.", "The search can miss holes that are trapped on separate anions, and the hybrid was given a further start for them only where its notes say so, on one choice of atoms. So a state with several holes may lie lower than any here, by some tenths of an eV or more, which would move or add levels on the valence band's side.", "This Cd has no valence electron left to give once the defect's charge is −2, so at 0 and +4 the further holes are on the host's atoms."]}, "run_times": ["HSE06 single point, with a search for lower states, in our DFT code, 2 runs (60 atoms): 308 to 368 s each on 8 vCPUs (AMD EPYC).", "HSE06 relaxation, with a search for lower states, in our DFT code, 13 runs (60 atoms): 157 to 5,319 s each on 8 vCPUs (AMD EPYC, Intel Xeon).", "HSE06 band edges of the host in our DFT code (3 atoms): 9 s on 16 vCPUs (AMD EPYC).", "DD-RSH-CAM single point, with a search for lower states, in our DFT code, 2 runs (60 atoms): 557 to 804 s each on 8 vCPUs (AMD EPYC, Intel Xeon).", "DD-RSH-CAM relaxation, with a search for lower states, in our DFT code, 14 runs (60 atoms): 226 to 16,088 s each on 8 vCPUs (AMD EPYC, Intel Xeon).", "DD-RSH-CAM band edges of the host in our DFT code (3 atoms): 10 s on 16 vCPUs (AMD EPYC).", "HSE06 single point of a reference in our DFT code, 2 runs (1 to 2 atoms): 25 to 36 s each on 8 vCPUs (AMD EPYC).", "r²SCAN single point, with a search for lower states, in our DFT code, 6 runs (60 atoms): 41 to 429 s each on 8 vCPUs (AMD EPYC, Intel Xeon).", "r²SCAN single point of a reference in our DFT code, 2 runs (1 to 2 atoms): 3 s each on 8 vCPUs (AMD EPYC).", "G₀W₀ of the host in our DFT code (3 atoms): 9 s on 16 vCPUs (AMD EPYC).", "G₀W₀ of a doped supercell in our DFT code (60 atoms): 72 s on 16 vCPUs (AMD EPYC)."]}